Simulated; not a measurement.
{"material": "amorphous SiO₂/largely crystalline HfO₂ with an oxide layer of 50% Lu and 50% Sr", "family": "dipole layers between amorphous silica and largely crystalline hafnia", "design": {"dopant": "Sr", "codopant": "Lu", "share": 50}, "added_cations_1e14_per_cm2": {"Lu": 3.63, "Sr": 3.63}, "method": "Learned potentials made this structure. NEP89 quenched the two films, and PET-MAD relaxed them, and then, with every mass set to 25 u, melted the middle of the stack at 5000 K, held it at 3200 K for 4.5 ps, cooled it to 1400 K in 9 ps and then to 100 K, and relaxed it. r²SCAN at 500 eV (PAW, Γ point, dipole correction) then relaxed it for up to 12 steps, towards 0.12 eV/Å. Atoms tagged 0 stayed where the potentials put them, and those tagged 2 moved as one body. The undoped stacks' and crystalline oxides' values were calculated beforehand in the DFT code, with the same PAW files. A threshold shift is the vacuum step of a blank, which is the same stack with a layer of HfO₂, less this stack's.", "check_against_measurements": "This method missed its check: for six elements, differences between mean shifts were 0.32 V off, where 0.25 was allowed and predicting no change gives 0.44. That supports a large change's direction, and not its size. The other quantities are unchecked. No measured shift was compared for Lu. Measured with Sr alone, in other stacks: the most negative of five caps of unknown dose (Kirsch et al., Applied Physics Letters, 2008), whose shifts were 0.25 to 0.6 V in size (Sivasubramani et al., VLSI Symposium 2007).", "limits": "There is no silicon channel, gate metal or fixed charge, and the layer was put at the interface by hand. The potentials have no explicit long-range electrostatics. PET-MAD's energies favour large dipoles more than r²SCAN's do, so it probably exaggerates differences between layers. The slab's free faces can set its gap. The melt's height is fixed by an assumed volume for each oxide, which the added thickness mostly repeats.", "note": "This is one small glass. Its step scatters from glass to glass by 0.6 to 1.2 V, depending on the layer, so only the mean of many is a prediction. A state's shares are as the DFT code divides it among the atoms, and another division would give other shares.", "zero_of_the_shifts": "The blank only adds HfO₂ to HfO₂, which should shift nothing, yet its vacuum step lies 0.26 ± 0.05 V from that of the stack with no layer, for an unknown cause. So the zero of these shifts is unsure by about that much, and those from the blank were mostly more negative than the measured ones.", "threshold_shift_of_all_cells_V": {"mean": -0.801, "standard_error": 0.08, "cells": 128, "mean_from_the_stack_with_no_layer": -0.537}, "r2SCAN": {"vacuum_step_hafnia_less_silica_eV": -0.921, "slab_gap_eV": 3.723, "highest_filled_state_shares": {"O": 0.94, "Si": 0.05, "Hf": 0.0, "Sr": 0.01, "Lu": 0.0}, "lowest_empty_state_shares": {"O": 0.43, "Si": 0.0, "Hf": 0.55, "Sr": 0.0, "Lu": 0.01}, "threshold_shift_V": 0.153, "largest_force_left_eV_per_angstrom": 0.113, "dopants": {"Lu": {"effective_coordination_number": 5.27, "oxygen_bond_angstrom": 2.199, "share_of_its_oxygens_on_Si": 0.47, "share_of_its_oxygens_on_Hf": 0.68}, "Sr": {"effective_coordination_number": 5.16, "oxygen_bond_angstrom": 2.543, "share_of_its_oxygens_on_Si": 0.53, "share_of_its_oxygens_on_Hf": 0.53}}, "Si_O_Si_bridges": 42, "oxygens_on_one_Si": 12, "O_O_bonds": 0}, "structure_from_the_learned_potentials": {"cell_angstrom": [10.5, 10.5, 29.0], "elements": "O Si Si O O Si Si O O Si O O O O O O Si Si O O O O O Si O O O O O Si O O Si Si Si O O O O O Si O Si O O Si O Si O O O O O O Si Si Si O Si O Si O O O O O Si Si Si O O O O O Hf O O O O O Hf O Hf O Hf O O O O Hf O O O O O Hf O Hf Hf O Hf O O Hf Hf O O O O Hf O O Hf O O Hf Hf O Hf Hf O Hf Hf O O O Hf O O O O Hf O Hf O O Hf Hf O O O O O O O O O Sr Sr O O O Lu Sr O O Sr O O Lu Lu Lu", "tags": "100010010110110111110011000011111010011100101100100110011100101100100111222212212121221211222221122221211212112212211212111111212112211222111111111111111111111111", "positions_angstrom": [[3.312, 1.058, 8.579], [0.858, 0.258, 6.524], [0.683, 7.931, 6.176], [0.767, 7.976, 7.806], [6.745, 8.87, 15.555], [5.648, 7.048, 6.43], [1.409, 3.101, 6.589], [4.261, 9.957, 10.545], [6.904, 7.275, 5.378], [4.043, 1.004, 10.014], [0.256, 1.527, 9.662], [8.52, 2.298, 8.051], [5.321, 1.972, 10.002], [5.352, 1.52, 15.121], [2.857, 6.079, 7.895], [2.678, 1.776, 10.7], [3.497, 7.33, 13.446], [5.565, 3.611, 10.056], [8.323, 10.328, 11.537], [1.941, 8.963, 10.042], [10.346, 3.455, 6.33], [1.143, 9.414, 5.642], [0.727, 4.305, 12.361], [8.495, 1.323, 12.143], [4.306, 6.373, 5.774], [8.108, 4.556, 6.83], [7.948, 8.412, 7.463], [8.141, 2.042, 5.578], [7.148, 1.712, 13.033], [9.425, 2.503, 9.525], [10.192, 6.272, 11.004], [1.992, 5.244, 10.27], [8.411, 9.324, 10.304], [8.178, 8.204, 5.842], [6.766, 2.09, 14.574], [1.36, 10.481, 8.046], [1.685, 6.778, 5.648], [4.336, 4.521, 9.427], [6.976, 9.472, 9.469], [2.976, 8.269, 12.218], [8.206, 0.493, 6.132], [6.148, 6.028, 7.578], [8.564, 6.364, 10.777], [6.993, 0.261, 7.226], [2.272, 7.275, 14.523], [3.364, 8.576, 10.691], [1.627, 2.932, 8.176], [8.802, 3.104, 6.655], [9.867, 9.376, 9.51], [5.395, 8.51, 7.16], [6.852, 3.969, 9.081], [7.851, 5.62, 12.007], [3.885, 7.183, 10.013], [9.749, 0.4, 6.646], [2.838, 5.842, 6.302], [1.842, 1.68, 9.19], [5.583, 7.765, 15.344], [8.282, 7.917, 11.066], [6.639, 9.308, 7.895], [1.596, 1.596, 5.956], [0.512, 4.855, 10.873], [2.412, 4.269, 6.016], [9.796, 1.475, 13.004], [8.424, 2.224, 10.749], [9.667, 7.594, 5.652], [8.064, 9.692, 5.137], [3.283, 5.747, 9.42], [0.899, 9.18, 8.897], [7.376, 5.182, 8.147], [8.238, 6.061, 9.208], [6.011, 6.281, 18.101], [5.492, 3.909, 11.63], [4.652, 6.499, 22.052], [4.322, 8.248, 23.863], [3.173, 9.999, 23.437], [7.131, 4.749, 23.816], [8.828, 5.461, 19.199], [9.575, 8.252, 23.86], [7.173, 10.002, 21.857], [9.888, 8.766, 15.289], [0.51, 1.249, 22.33], [4.535, 8.139, 16.583], [5.766, 4.748, 22.338], [6.964, 0.054, 17.587], [3.176, 2.998, 23.434], [1.878, 4.754, 23.813], [3.358, 1.814, 19.77], [7.179, 6.493, 21.855], [4.694, 9.802, 18.717], [6.905, 10.055, 19.562], [4.649, 2.999, 22.044], [4.648, 10.001, 22.052], [9.901, 6.502, 22.047], [1.877, 1.249, 23.803], [9.574, 4.754, 23.863], [10.133, 10.001, 19.288], [1.52, 3.11, 17.72], [8.429, 6.499, 23.44], [5.764, 1.251, 22.342], [9.572, 1.245, 23.858], [8.428, 3.0, 23.445], [4.286, 3.487, 17.917], [1.924, 3.003, 21.85], [1.645, 2.873, 19.663], [5.306, 2.946, 19.494], [7.18, 2.999, 21.859], [3.176, 8.169, 20.02], [9.9, 3.003, 22.055], [0.635, 1.229, 20.183], [2.952, 2.658, 16.431], [9.894, 9.999, 22.042], [7.133, 8.248, 23.809], [9.657, 5.444, 17.334], [1.924, 9.996, 21.85], [1.928, 6.498, 21.85], [8.327, 1.789, 17.563], [7.202, 6.258, 19.732], [4.318, 1.253, 23.863], [4.59, 7.68, 18.605], [3.176, 6.498, 23.438], [9.306, 3.454, 17.099], [2.951, 10.224, 19.777], [1.662, 6.715, 19.661], [3.256, 0.732, 16.736], [1.09, 4.774, 20.158], [7.987, 1.634, 15.556], [0.515, 4.753, 22.336], [3.181, 6.29, 18.299], [1.881, 8.251, 23.807], [8.535, 0.829, 19.516], [6.738, 2.954, 18.08], [8.428, 9.998, 23.439], [7.13, 1.253, 23.818], [8.498, 8.827, 16.632], [0.423, 8.259, 20.234], [4.321, 4.745, 23.857], [0.514, 8.252, 22.332], [5.762, 8.25, 22.338], [5.891, 4.752, 20.243], [5.881, 1.176, 20.248], [8.481, 8.73, 18.875], [0.714, 6.582, 17.887], [1.851, 2.315, 14.835], [8.452, 6.835, 16.688], [9.711, 0.071, 17.336], [6.099, 8.107, 20.11], [1.558, 9.931, 18.491], [1.129, 10.376, 15.805], [10.123, 3.172, 14.539], [3.634, 4.5, 15.672], [4.053, 5.892, 12.989], [6.0, 6.242, 15.17], [6.146, 5.185, 13.138], [2.953, 3.511, 12.835], [6.613, 3.739, 14.696], [10.102, 3.987, 9.798], [10.325, 6.981, 13.752], [0.297, 5.377, 15.552], [4.739, 8.234, 14.037], [5.136, 10.401, 16.502], [5.668, 4.587, 16.607], [2.2, 6.019, 16.277]]}, "structure_after_r2SCAN": {"cell_angstrom": [10.5, 10.5, 29.0], "elements": "O Si Si O O Si Si O O Si O O O O O O Si Si O O O O O Si O O O O O Si O O Si Si Si O O O O O Si O Si O O Si O Si O O O O O O Si Si Si O Si O Si O O O O O Si Si Si O O O O O Hf O O O O O Hf O Hf O Hf O O O O Hf O O O O O Hf O Hf Hf O Hf O O Hf Hf O O O O Hf O O Hf O O Hf Hf O Hf Hf O Hf Hf O O O Hf O O O O Hf O Hf O O Hf Hf O O O O O O O O O Sr Sr O O O Lu Sr O O Sr O O Lu Lu Lu", "tags": "100010010110110111110011000011111010011100101100100110011100101100100111222212212121221211222221122221211212112212211212111111212112211222111111111111111111111111", "positions_angstrom": [[3.332, 1.08, 8.391], [0.858, 0.258, 6.524], [0.683, 7.931, 6.176], [0.767, 7.976, 7.806], [7.536, 8.802, 15.147], [5.648, 7.048, 6.43], [1.409, 3.101, 6.589], [4.337, 9.919, 10.265], [6.904, 7.275, 5.378], [4.088, 0.969, 9.802], [0.272, 1.492, 9.604], [8.52, 2.298, 8.051], [5.366, 1.921, 9.814], [6.088, 1.779, 15.312], [2.857, 6.079, 7.895], [2.738, 1.674, 10.567], [4.012, 7.43, 13.29], [5.596, 3.536, 10.012], [8.444, 10.244, 11.539], [1.964, 8.913, 10.031], [10.346, 3.455, 6.33], [1.143, 9.414, 5.642], [0.854, 4.341, 12.314], [8.691, 1.27, 12.012], [4.306, 6.373, 5.774], [8.108, 4.556, 6.83], [7.948, 8.412, 7.463], [8.141, 2.042, 5.578], [7.42, 1.61, 13.008], [9.453, 2.47, 9.486], [10.26, 6.264, 10.937], [2.042, 5.217, 10.236], [8.428, 9.276, 10.286], [8.178, 8.204, 5.842], [7.48, 2.132, 14.532], [1.36, 10.481, 8.046], [1.685, 6.778, 5.648], [4.355, 4.482, 9.454], [6.995, 9.483, 9.462], [3.297, 8.372, 12.159], [8.206, 0.493, 6.132], [6.148, 6.028, 7.578], [8.634, 6.325, 10.67], [6.993, 0.261, 7.226], [2.96, 7.439, 14.54], [3.453, 8.577, 10.573], [1.627, 2.932, 8.176], [8.802, 3.104, 6.655], [9.879, 9.351, 9.49], [5.395, 8.51, 7.16], [6.852, 3.969, 9.081], [7.899, 5.438, 11.759], [3.938, 7.157, 9.941], [9.749, 0.4, 6.646], [2.838, 5.842, 6.302], [1.853, 1.625, 9.103], [6.324, 7.749, 14.954], [8.257, 7.843, 10.978], [6.639, 9.308, 7.895], [1.596, 1.596, 5.956], [0.555, 4.834, 10.824], [2.412, 4.269, 6.016], [10.085, 1.55, 12.649], [8.398, 2.128, 10.633], [9.667, 7.594, 5.652], [8.064, 9.692, 5.137], [3.326, 5.725, 9.392], [0.899, 9.18, 8.897], [7.376, 5.182, 8.147], [8.343, 6.05, 9.091], [7.015, 6.206, 17.721], [5.544, 3.7, 11.602], [5.72, 6.3, 21.653], [5.39, 8.049, 23.464], [4.242, 9.8, 23.038], [8.199, 4.55, 23.418], [9.805, 5.334, 18.788], [10.643, 8.053, 23.461], [8.242, 9.803, 21.459], [10.593, 8.803, 14.784], [1.578, 1.05, 21.932], [5.377, 8.108, 16.264], [6.835, 4.549, 21.94], [7.961, -0.16, 17.261], [4.245, 2.8, 23.036], [2.947, 4.555, 23.414], [4.397, 1.546, 19.412], [8.248, 6.294, 21.457], [5.663, 9.662, 18.394], [7.907, 9.861, 19.234], [5.718, 2.8, 21.645], [5.716, 9.803, 21.654], [10.969, 6.304, 21.648], [2.946, 1.05, 23.404], [10.642, 4.555, 23.465], [11.12, 9.768, 18.859], [2.513, 2.88, 17.28], [9.498, 6.3, 23.041], [6.833, 1.052, 21.943], [10.64, 1.046, 23.46], [9.496, 2.801, 23.046], [5.099, 3.385, 17.706], [2.992, 2.804, 21.452], [2.732, 2.68, 19.195], [6.242, 2.766, 19.175], [8.248, 2.801, 21.46], [4.162, 7.984, 19.655], [10.968, 2.804, 21.656], [1.774, 0.967, 19.744], [3.945, 2.409, 15.934], [10.962, 9.8, 21.643], [8.201, 8.05, 23.41], [10.597, 5.29, 16.933], [2.992, 9.797, 21.451], [2.997, 6.3, 21.452], [9.263, 1.628, 17.302], [8.193, 6.118, 19.355], [5.387, 1.055, 23.464], [5.554, 7.551, 18.242], [4.244, 6.299, 23.039], [10.229, 3.277, 16.823], [3.835, 10.028, 19.405], [2.668, 6.508, 19.268], [4.097, 0.494, 16.38], [2.136, 4.562, 19.753], [8.746, 1.506, 15.325], [1.583, 4.554, 21.937], [4.183, 6.124, 17.893], [2.949, 8.052, 23.408], [9.568, 0.623, 19.183], [7.627, 2.766, 17.736], [9.496, 9.799, 23.04], [8.199, 1.054, 23.419], [9.339, 8.752, 16.212], [1.437, 8.051, 19.849], [5.389, 4.546, 23.459], [1.582, 8.054, 21.933], [6.831, 8.051, 21.94], [6.913, 4.586, 19.846], [6.941, 1.006, 19.866], [9.459, 8.508, 18.479], [1.675, 6.369, 17.515], [2.742, 2.11, 14.417], [9.503, 6.709, 16.104], [10.655, -0.101, 16.944], [7.086, 7.941, 19.753], [2.517, 9.601, 18.048], [2.162, 9.907, 15.459], [10.877, 2.839, 14.369], [4.605, 4.311, 15.238], [4.372, 5.943, 12.815], [6.662, 6.205, 14.877], [6.391, 4.965, 13.068], [3.199, 3.575, 12.482], [7.546, 3.765, 14.561], [10.125, 3.949, 9.8], [10.844, 6.736, 13.669], [1.27, 5.081, 15.218], [5.398, 8.227, 13.696], [6.04, 10.305, 16.299], [6.494, 4.482, 16.397], [3.134, 5.792, 15.936]]}, "run_times": ["melt and quench of 2 cells with the learned potential PET-MAD, 64 runs (162 atoms): 1,963 to 6,374 s each on 4 vCPUs (AMD EPYC, Intel Xeon).", "r²SCAN relaxation, 128 runs (162 atoms): 132 to 959 s each on 16 vCPUs (AMD EPYC, Intel Xeon).", "HSE06 single point, 4 runs (162 atoms): 443 to 1,154 s each on 16 vCPUs (AMD EPYC, Intel Xeon)."]}